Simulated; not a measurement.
{"formula": "CsPbF5", "space_group": "Imma", "property": "relaxed structure and formation energy", "method": {"name": "r²SCAN", "program": "dft", "known_error": "On oxides and halides in our tests, it missed measured formation enthalpies by 0.07 eV per atom and volumes by 1% on average. Its competing phases and elements may have used any of our builds. Put on one zero, their energies agreed within 0.13 meV per atom in nine of ten, but about one magnetic run in fifty ended in another state."}, "notes": ["The values with spin–orbit coupling rest on a further run, with no atom moved. All the others leave it out. In our tests on four compounds of Pb, formation energies lay 0.12 eV per atom below measured enthalpies on average without the coupling, and 0.03 below with it.", "The hull is built from a list of measured and predicted phases of these elements, in the same method. Most of those were relaxed by a learned potential and then loosely by DFT, which in a few left the potential's cell as it was.", "Without spin–orbit coupling, which lowers free atoms of Tl, Pb, Bi and Po, the cohesive energy is too high.", "A label such as F1 counts that element's sites, in the structure's order.", "The formation energy is relative to bcc Cs, fcc Pb and F₂ molecules.", "The gap of a halide in r²SCAN is typically 25 to 35% too narrow, by our tests."], "structure": {"cell": {"a": 8.481, "b": 8.548, "c": 8.423}, "sites": [["Cs", "4e", 0, 0.25, 0.7213], ["Pb", "4c", 0.25, 0.25, 0.25], ["F", "4e", 0, 0.25, 0.3142], ["F", "8g", 0.25, 0.0116, 0.25], ["F", "8i", 0.2047, 0.25, 0.0129]], "relaxed_in": "r²SCAN", "before_relaxation": {"source": "a calculated one from the Alexandria database", "space_group": "C2/c", "cell": {"a": 10.936, "b": 8.247, "c": 8.768, "beta": 114.52}, "sites": [["Cs", "4e", 0, 0.4697, 0.25], ["Pb", "4a", 0, 0, 0], ["F", "4e", 0, 0.0496, 0.25], ["F", "8f", 0.0031, 0.2505, 0.9703], ["F", "8f", 0.2064, 0.0049, 0.6074]]}}, "values": {"formation_energy_eV_per_atom": -2.443, "energy_above_hull_meV_per_atom": 8, "cohesive_energy_eV_per_atom": 3.57, "band_gap_eV": 3.73, "gap_is_direct": false, "least_direct_gap_eV": 3.74, "density_g_per_cm3": 4.73, "volume_Å3_per_atom": 21.81, "magnetic_order": "none", "formation_energy_with_spin_orbit_eV_per_atom": -2.402, "band_gap_with_spin_orbit_eV": 3.76, "least_direct_gap_with_spin_orbit_eV": 3.78, "dimensions_of_bonding": 3, "is_polar": false, "nearest_neighbours_Å": {"Pb–F": 2.03, "Cs–F": 3.01}, "neighbours": {"Cs": "9 F at 3.01 to 3.43 Å", "Pb": "6 F (2 at 2.03, 2 at 2.04 and 2 at 2.19 Å) [PbF₆ octahedron, angles 87 to 93°]", "F1": "2 Pb at 2.19 Å (151° apart) and 1 Cs at 3.43 Å", "F2": "1 Pb at 2.04 Å and 2 Cs at 3.09 Å", "F3": "1 Pb at 2.03 Å and 2 Cs at 3.01 and 3.19 Å"}, "lowest_mixture_of_other_formulas": [{"formula": "CsPb2F9", "space_group": "Cc", "share_of_atoms": 0.571, "formation_energy_eV_per_atom": -2.299, "structure_is_from": "our own calculations"}, {"formula": "Cs2PbF6", "space_group": "P-3m1", "share_of_atoms": 0.429, "formation_energy_eV_per_atom": -2.656, "structure_is_by_analogy": true}], "energy_above_that_mixture_meV_per_atom": 8}, "notes_on_the_results": {"notes": ["DFT reaches this structure both by itself and after a learned potential has taken the relaxation's first steps. No distortion of lower symmetry was looked for, except any that an order of spins or orbitals brings, so the crystal may be unstable against one.", "The crystal's relaxation began in space group C2/c with 14 atoms in the primitive cell, and ended within 0.03 Å of the higher symmetry of space group Imma.", "Through its 6 F, Pb shares corners with 2 Pb (Pb–F–Pb 151°). That count leaves out Cs.", "Another structure of this formula, one built by analogy with a form of CsTbF₅, in space group Cmce, lies 7 meV per atom below the crystal. That structure has a formation energy of −2.450 eV per atom and 17.0 Å³ per atom, and is listed with 28 atoms in its primitive cell. On its own mesh of k-points, that structure's gap is 2.4 eV in r²SCAN.", "No moments survive from a start with parallel spins.", "The band gap is indirect, from the zone-boundary point k = (0, 1, 0) to Γ. The least direct gap lies at Γ. Here k is in the reciprocal axes of the conventional cell."]}, "run_times": {"relaxation_and_ground_state": ["The learned potential PET-MAD, first guess at the structure, which DFT may not use (14 atoms): 16 s on 4 vCPUs (AMD EPYC).", "r²SCAN single point, 3 runs (14 atoms): from 14 s (24 k-points) to 20 s (32 k-points, spin-polarised) on 4 vCPUs (Intel Xeon), summing to 51 s.", "r²SCAN relaxation, 3 runs (14 atoms): from 8 s (5×5×5 k-mesh, 2 steps) to 13 s (32 k-points, 7 steps) on 16 vCPUs, summing to 31 s.", "r²SCAN relaxation, 2 runs (14 atoms): 15 s (18 k-points, 5 steps) and 15 s (3×3×3 k-mesh, 4 steps) on 4 vCPUs (Intel Xeon).", "r²SCAN single point with band energies (14 atoms, 3×3×3 k-mesh, bands at 78 k-points): 9 s on 16 vCPUs (Intel Xeon).", "r²SCAN single point with band energies (14 atoms, 3×3×3 k-mesh, bands at 10 k-points): 16 s on 4 vCPUs (Intel Xeon).", "r²SCAN+SOC single point with band energies (14 atoms, 24 k-points, bands at 10 k-points): 9 s on 16 vCPUs (Intel Xeon).", "Together these used 21 vCPU-minutes."]}}